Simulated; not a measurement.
{"material": "amorphous Si₁₆Se₇₃Te₁₁", "nominal_atomic_percent": {"Se": 73.0, "Si": 16.0, "Te": 11.0}, "how_its_cells_were_made": "A learned potential (a NEP) cooled 6 melts of about 100 atoms (starting temperature 1200 K) at 0.7 K/ps, under 0.3 GPa, and another, PET-MAD, annealed them. VASP, in r²SCAN+rVV10 without spin, then relaxed each glass's atoms and volume at 0 K. The melts were cooled under a load, which was chosen to bring six trial glasses near their measured densities. So fast a quench leaves more disorder than a real glass has, and the composition may really crystallise or unmix.", "cell": "Number 1 of 6. One cell's values scatter about the glass's.", "atoms_in_the_cell": {"Se": 73, "Si": 16, "Te": 11}, "structure": {"method": "A learned potential's quench, last relaxed in r²SCAN+rVV10 by our DFT code.", "cubic_cell_side_angstrom": 14.588, "positions_angstrom": {"Se": [[6.23, 2.43, 1.11], [14.26, 12.0, 5.75], [5.77, 12.64, 10.23], [8.96, 13.99, 7.51], [8.96, 10.9, 2.95], [4.29, 5.66, 0.58], [7.38, 3.13, 8.27], [10.32, 11.12, 8.56], [10.42, 8.27, 0.76], [6.98, 10.44, 7.44], [6.95, 10.28, 0.38], [8.99, 0.52, 14.16], [11.79, 5.69, 4.22], [10.38, 5.37, 9.28], [4.28, 4.65, 10.71], [8.39, 12.72, 4.37], [2.44, 9.28, 5.64], [13.66, 10.16, 7.12], [13.42, 0.56, 4.28], [4.97, 13.41, 0.54], [3.43, 9.35, 1.07], [7.7, 5.29, 4.58], [14.21, 11.29, 13.58], [8.56, 6.33, 6.54], [12.99, 2.33, 2.9], [1.13, 12.48, 2.4], [6.32, 6.7, 1.2], [7.99, 12.96, 10.95], [8.62, 4.03, 12.53], [3.78, 3.72, 6.14], [11.14, 13.62, 6.74], [4.34, 1.44, 12.7], [2.36, 8.11, 12.52], [10.02, 9.64, 10.35], [9.37, 2.91, 2.51], [11.74, 13.64, 11.76], [5.53, 6.16, 12.06], [11.81, 2.65, 11.86], [11.43, 4.59, 0.48], [1.38, 9.24, 10.69], [11.6, 6.53, 12.21], [1.56, 1.07, 6.65], [5.98, 9.48, 12.93], [7.09, 1.47, 4.74], [11.79, 8.04, 4.23], [0.43, 12.65, 10.14], [2.81, 7.01, 6.01], [5.65, 9.26, 3.83], [12.47, 13.95, 0.92], [10.35, 3.09, 6.17], [5.26, 8.9, 7.26], [5.48, 5.14, 7.16], [14.41, 4.37, 14.07], [5.91, 12.5, 7.87], [0.5, 3.9, 2.93], [5.35, 7.95, 9.52], [12.68, 10.88, 2.39], [10.46, 11.54, 14.17], [0.55, 1.17, 12.34], [12.19, 9.73, 11.25], [8.22, 0.69, 11.22], [13.81, 7.46, 0.89], [8.51, 13.95, 1.77], [0.81, 8.89, 3.92], [2.45, 1.56, 1.08], [2.09, 6.36, 8.2], [4.4, 3.61, 3.93], [3.03, 11.8, 12.75], [5.11, 13.01, 2.86], [11.38, 9.8, 6.91], [13.45, 1.46, 0.64], [0.3, 4.42, 10.41], [2.08, 4.43, 13.23]], "Si": [[7.69, 1.37, 2.53], [14.01, 3.19, 12.13], [12.25, 8.65, 2.08], [4.25, 6.03, 8.9], [8.64, 3.19, 4.64], [10.84, 4.47, 12.84], [11.87, 6.75, 14.48], [12.14, 11.53, 12.61], [10.84, 13.8, 13.89], [4.58, 1.03, 0.36], [14.57, 10.98, 3.71], [1.04, 11.21, 11.79], [3.73, 9.73, 13.42], [2.3, 2.14, 13.46], [5.61, 8.86, 1.59], [9.19, 4.48, 7.66]], "Te": [[14.02, 1.14, 8.06], [2.86, 13.61, 3.91], [14.07, 4.92, 5.01], [13.33, 3.69, 8.52], [9.31, 1.49, 8.97], [3.04, 5.56, 2.84], [7.9, 5.92, 10.9], [2.59, 12.34, 8.73], [10.83, 14.04, 4.22], [3.26, 0.38, 8.45], [8.15, 8.79, 4.03]]}}, "density": {"method": "The volume that VASP's r²SCAN+rVV10 gave after the learned potential's quench.", "known_error": "It was about 4% under the measured density in 32 chalcogenide glasses and films.", "g_per_cm3": 4.07}, "thermal_conductivity": {"method": "Calculated by the harmonic theory of Allen and Feldman, in r²SCAN+rVV10 without spin, by our plane-wave PAW DFT code. That relaxed the cell's atoms again at its volume, to 0.003 eV/Å, and found its force constants by perturbation theory, at 300 eV and Γ. They were interpolated to 4×4×4 wavevectors, with the long-ranged forces of the Born charges. A mode's diffusivity sums its couplings to the others by the heat flux, and we gave that sum's delta function a Gaussian's standard deviation of 0.39 meV, which is four spacings of the lower half of the modes. The modes have Bose–Einstein statistics, and the structure is frozen at every temperature. Anharmonicity, the long free paths of sound waves, any electrons' heat and a film's interfaces are left out.", "known_error": "It usually reads low, and it failed its check on changes. For about 35 chalcogenide glasses and films at room temperature, it gave a median of about 0.75 of the measured value, and 0.6 to 1.15 for eight in ten. Most bulk selenides read about 0.7, as did Ge₂Sb₂Te₅, the best-measured film, while one laboratory's films and two Te-rich glasses mostly read high. It followed the changes among bulk Ge–Ga–Se glasses, but among like tellurides it did worse than assuming none. Other temperatures are unchecked, and many such glasses soften or crystallise below 600 K.", "at_300_k_w_per_m_k": 0.134, "along_x_y_and_z_at_300_k_w_per_m_k": [0.14, 0.124, 0.139], "by_temperature_w_per_m_k": {"100 K": 0.123, "150 K": 0.129, "200 K": 0.132, "250 K": 0.133, "300 K": 0.134, "400 K": 0.136, "500 K": 0.136, "600 K": 0.137}}, "dielectric_response": {"method": "Perturbation theory in r²SCAN+rVV10 by our DFT code, on one shifted k-point, with the ions' part from the harmonic modes at Γ. One soft mode can dominate that part in a cell.", "known_error": "These weren't checked against measurements, and defect levels in a quenched cell's gap can inflate them. In 99 chalcogenide cells the electronic constant was a median 6% above that of a method in VASP, and the static one 9%.", "electronic_dielectric_constant": 7.12, "static_dielectric_constant": 14.4, "mean_born_charges_e": {"Se": -0.62, "Si": 2.32, "Te": 0.77}}, "run_times": ["r²SCAN+rVV10 relaxation, perturbation theory with a field and Allen–Feldman sums in our DFT code (100 atoms): 1,049 s on 16 vCPUs (AMD EPYC)."]}